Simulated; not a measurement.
{"material": "amorphous Nb₁O₁.₅₂N₀.₆₅ on monolayer MoTe₂", "family": "amorphous insulators on monolayer channels", "design": {"channel": "MoTe2", "host": "Nb", "guest": null, "share": 0.5, "nitrogen": 0.3}, "what": "one periodic stack of amorphous Nb₁O₁.₅₂N₀.₆₅ and monolayer MoTe₂, with two interfaces", "formula": "Mo12Nb44H8N30O69Te24", "method": "A stack is periodic, with one perfect trigonal prismatic sheet of 12 formula units between the two faces of a film of the insulator. The film was melted and quenched alone by the learned potential PET-MAD, with every mass set to 25 u, and four hydrogens on each face, which extra anions balance (two H₂O in an oxide). Restraints kept it within 21 Å, the anions apart, and each hydrogen on an anion near its face. That potential, with D3's dispersion, laid the sheet on the film and set the stack's height. Then r²SCAN+rVV10 relaxed its atoms for up to about eight steps at Γ, and r²SCAN at one other k-point lined up the sheet and the film's middle by the potentials at their atoms. The insulator's edges are medians over 6 cells of the glass alone, which PET-MAD quenched and r²SCAN relaxed. They are from PBE0 with 1/ε∞ of exact exchange, in one snapshot of PET-MAD's zero-point and 300 K vibrations. The sheet is cut from the 2H crystal, as r²SCAN+rVV10 relaxes that. Its edges are the free sheet's in HSE06, each moved as spin–orbit coupling moves r²SCAN's. The code is our DFT code, but for the crystal, the spin–orbit shifts and the glass's ε∞, which are VASP's.", "check_against_measurements": {"summary": "This method failed its check, against 20 barriers for holes by photoemission on MoS₂ and WS₂ of one or more layers. A change of insulator was 1.31 eV off (root mean square), where 0.5 was allowed and predicting no change gives 1.28. The values were 1.0 eV off, and the worst, one each of TiO₂ and ZnO, 2.5 eV. Three changes of channel on silica were 0.95 eV off, against 0.57. Six conduction edges by internal photoemission were from 0.4 eV too low to 1.4 eV too high. These figures are from before hydrogen was tethered to the anions in the melt. The channel's gap, which the barrier for electrons subtracts, is unchecked, as are the density, the permittivity and the bonds.", "properties": {}}, "caveats": ["The barriers rest on the dipoles of the film's faces, which the potential and the assumed amount of hydrogen set, and the standard errors leave that out. The potential feels no long-range field, and nothing keeps a film unpolarised. So a stack's barriers are for the film's middle, between faces whose own can differ by 2 eV. An insulator that is grown on a sheet may meet it quite differently, and its screening of the sheet's gap isn't included.", "A stack has a gap if r²SCAN gives it over 0.3 eV at its one k-point. The others are averaged in, and the mean is unsound if they are the majority.", "By our own rule, a cell is partly crystallised if its cations' strongest Bragg peak is over half a perfect crystal's. Glassy ones have 0.15 to 0.4 of it, and some lie between.", "The hybrid's gaps of these glasses can miss those of real films by about 2 eV either way. Silica's is 9.9 eV against a measured 8.9 (Afanas'ev and Stesmans, 2000).", "The quick quench leaves defects in some films, such as molecules of water, or silicon with under four anions."], "this_stack": {"electron_barrier_ev": -0.513, "hole_barrier_ev": 2.743, "r2scan_gap_at_one_k_point_ev": 0.434}, "mean_of_all_stacks": {"electron_barrier_ev": -0.351, "hole_barrier_ev": 2.582, "percent_with_a_gap": 81.25}, "partly_crystallised": false, "strongest_bragg_peak_of_the_cations": 0.236, "closest_pair_across_without_hydrogen": {"atoms": "Te–O", "angstrom": 3.15}, "hydrogens_on_no_anion": 0, "oxygens_with_two_or_more_hydrogens": 1, "quench_ps": 14.7, "structure_from_learned_potential": {"lattice_angstrom": [[12.271, 0.0, 0.0], [-6.135, 10.627, 0.0], [0.0, 0.0, 25.349]], "sites_fractional": [["Mo", 0.1773, 0.666, 0.0713], ["Te", 0.8425, 0.3313, 0.9993], ["Te", 0.8414, 0.3307, 0.1411], ["Mo", 0.3435, 0.9982, 0.07], ["Te", 0.0106, 0.6642, 0.9993], ["Te", 0.0091, 0.6656, 0.1412], ["Mo", 0.1763, 0.1655, 0.0702], ["Te", 0.844, 0.8315, 0.9979], ["Te", 0.8433, 0.8316, 0.1393], ["Mo", 0.3444, 0.4983, 0.0713], ["Te", 0.0108, 0.1667, 0.9987], ["Te", 0.0085, 0.1638, 0.1404], ["Mo", 0.5076, 0.8301, 0.0684], ["Te", 0.1792, 0.4995, 0.0016], ["Te", 0.1767, 0.4981, 0.1422], ["Mo", 0.5093, 0.3317, 0.0705], ["Te", 0.1771, 0.9993, 0.9992], ["Te", 0.1765, 0.9981, 0.1406], ["Mo", 0.6771, 0.6651, 0.0687], ["Te", 0.3431, 0.3321, 0.9998], ["Te", 0.3426, 0.3308, 0.1422], ["Mo", 0.8435, 0.9982, 0.0684], ["Te", 0.5084, 0.6627, 0.9986], ["Te", 0.5129, 0.6671, 0.1399], ["Mo", 0.675, 0.1653, 0.0692], ["Te", 0.3407, 0.8308, 0.9987], ["Te", 0.3452, 0.8326, 0.1416], ["Mo", 0.8427, 0.4982, 0.0703], ["Te", 0.5085, 0.1652, 0.9991], ["Te", 0.5097, 0.1649, 0.1413], ["Mo", 0.0102, 0.8318, 0.0693], ["Te", 0.676, 0.4968, 0.9989], ["Te", 0.6761, 0.4995, 0.1409], ["Mo", 0.0094, 0.3318, 0.0706], ["Te", 0.6755, 0.998, 0.998], ["Te", 0.6746, 0.9969, 0.1375], ["O", 0.2205, 0.5855, 0.521], ["O", 0.9452, 0.4255, 0.2936], ["O", 0.643, 0.8396, 0.5019], ["Nb", 0.482, 0.9168, 0.3591], ["O", 0.2142, 0.174, 0.5173], ["O", 0.4632, 0.4502, 0.728], ["O", 0.2026, 0.2869, 0.707], ["N", 0.0413, 0.1406, 0.4592], ["O", 0.9413, 0.2476, 0.398], ["O", 0.2262, 0.4774, 0.8279], ["Nb", 0.1182, 0.9272, 0.6485], ["Nb", 0.701, 0.3234, 0.77], ["O", 0.6818, 0.9623, 0.7251], ["N", 0.0241, 0.6073, 0.5145], ["Nb", 0.8727, 0.6393, 0.6362], ["O", 0.0838, 0.1781, 0.3406], ["N", 0.5346, 0.8421, 0.4148], ["O", 0.5215, 0.589, 0.491], ["Nb", 0.317, 0.6243, 0.7943], ["O", 0.6366, 0.3486, 0.2713], ["O", 0.8223, 0.9922, 0.3402], ["Nb", 0.3266, 0.1327, 0.7576], ["O", 0.2185, 0.1741, 0.7939], ["O", 0.4835, 0.3823, 0.6085], ["O", 0.4443, 0.6762, 0.261], ["O", 0.4876, 0.6232, 0.3781], ["Nb", 0.9126, 0.7487, 0.4002], ["N", 0.3005, 0.8404, 0.549], ["Nb", 0.6178, 0.9813, 0.4689], ["N", 0.3523, 0.482, 0.6292], ["Nb", 0.1246, 0.5927, 0.6898], ["N", 0.2801, 0.0452, 0.4845], ["O", 0.5576, 0.6994, 0.7059], ["Nb", 0.6225, 0.8541, 0.5799], ["O", 0.3125, 0.332, 0.4229], ["O", 0.6974, 0.9146, 0.8319], ["Nb", 0.0729, 0.163, 0.7544], ["Nb", 0.4334, 0.9739, 0.6002], ["O", 0.7862, 0.9371, 0.6082], ["N", 0.8512, 0.3735, 0.8083], ["Nb", 0.3093, 0.0471, 0.339], ["O", 0.3206, 0.7567, 0.3328], ["O", 0.289, 0.967, 0.6318], ["O", 0.9641, 0.9983, 0.784], ["O", 0.787, 0.1884, 0.323], ["N", 0.0306, 0.448, 0.8847], ["Nb", 0.6489, 0.824, 0.7678], ["Nb", 0.9089, 0.3716, 0.3578], ["Nb", 0.3615, 0.2318, 0.463], ["O", 0.0752, 0.3621, 0.4835], ["O", 0.0288, 0.7905, 0.7964], ["O", 0.2224, 0.7103, 0.4438], ["Nb", 0.8867, 0.3558, 0.643], ["O", 0.927, 0.15, 0.5426], ["N", 0.3061, 0.4208, 0.3086], ["N", 0.7622, 0.7569, 0.7625], ["N", 0.948, 0.7958, 0.6799], ["N", 0.4884, 0.8393, 0.6288], ["O", 0.5966, 0.5524, 0.2808], ["N", 0.4945, 0.1384, 0.5693], ["Nb", 0.7405, 0.0276, 0.2867], ["O", 0.7314, 0.3755, 0.6018], ["Nb", 0.9533, 0.0869, 0.3937], ["O", 0.8103, 0.6264, 0.3481], ["O", 0.0469, 0.7439, 0.3571], ["Nb", 0.0887, 0.5255, 0.4664], ["O", 0.0615, 0.7802, 0.5909], ["O", 0.6059, 0.0772, 0.4008], ["O", 0.631, 0.1405, 0.7726], ["O", 0.1301, 0.0028, 0.7188], ["Nb", 0.1023, 0.0057, 0.4668], ["N", 0.2391, 0.6379, 0.6306], ["O", 0.106, 0.2527, 0.602], ["O", 0.3076, 0.6054, 0.7203], ["N", 0.8286, 0.6064, 0.5608], ["N", 0.1722, 0.7673, 0.7087], ["Nb", 0.2846, 0.8978, 0.4744], ["N", 0.5729, 0.9054, 0.3017], ["Nb", 0.4603, 0.5681, 0.3085], ["O", 0.3666, 0.199, 0.6884], ["O", 0.9776, 0.9343, 0.401], ["O", 0.3383, 0.2099, 0.3109], ["Nb", 0.9547, 0.0868, 0.6187], ["O", 0.456, 0.9761, 0.4731], ["Nb", 0.3575, 0.3577, 0.6731], ["N", 0.7086, 0.5726, 0.6669], ["O", 0.231, 0.1028, 0.3986], ["N", 0.4782, 0.0778, 0.3181], ["Nb", 0.9496, 0.8517, 0.7522], ["Nb", 0.1781, 0.6766, 0.5675], ["Nb", 0.8471, 0.4546, 0.5337], ["N", 0.6768, 0.3602, 0.4996], ["N", 0.9635, 0.5563, 0.6558], ["O", 0.9665, 0.1031, 0.6922], ["O", 0.4637, 0.3511, 0.514], ["Nb", 0.8891, 0.2106, 0.4779], ["O", 0.6698, 0.1267, 0.2408], ["Nb", 0.6436, 0.5807, 0.7286], ["O", 0.2941, 0.7559, 0.8205], ["O", 0.4885, 0.2124, 0.4291], ["Nb", 0.5885, 0.7147, 0.439], ["O", 0.4949, 0.2567, 0.791], ["O", 0.9691, 0.9051, 0.5193], ["Nb", 0.2608, 0.2791, 0.3507], ["O", 0.529, 0.0545, 0.6674], ["O", 0.8106, 0.1691, 0.6488], ["Nb", 0.448, 0.4954, 0.5609], ["N", 0.7202, 0.1713, 0.485], ["N", 0.0611, 0.0182, 0.6116], ["O", 0.5804, 0.976, 0.5488], ["Nb", 0.6749, 0.1133, 0.703], ["N", 0.9293, 0.3775, 0.5702], ["O", 0.0397, 0.0189, 0.252], ["O", 0.0138, 0.2545, 0.7894], ["O", 0.1064, 0.5676, 0.7718], ["N", 0.0734, 0.5266, 0.3871], ["Nb", 0.6605, 0.2583, 0.4366], ["Nb", 0.9681, 0.7493, 0.5214], ["Nb", 0.5724, 0.3077, 0.566], ["Nb", 0.1958, 0.8107, 0.7786], ["O", 0.2873, 0.4166, 0.5307], ["Nb", 0.6647, 0.4727, 0.327], ["N", 0.5383, 0.6717, 0.5895], ["Nb", 0.0166, 0.4103, 0.8097], ["Nb", 0.1291, 0.2648, 0.5285], ["O", 0.7422, 0.7534, 0.4143], ["N", 0.084, 0.8324, 0.4569], ["O", 0.8564, 0.6474, 0.4584], ["O", 0.6864, 0.4799, 0.7712], ["O", 0.2016, 0.9488, 0.2922], ["N", 0.744, 0.3068, 0.7019], ["Nb", 0.6402, 0.2057, 0.2967], ["O", 0.5422, 0.4245, 0.372], ["O", 0.8184, 0.9866, 0.2318], ["N", 0.315, 0.9824, 0.7765], ["N", 0.7355, 0.3503, 0.3683], ["O", 0.8938, 0.3932, 0.4606], ["O", 0.3053, 0.9147, 0.3906], ["O", 0.4933, 0.6998, 0.8035], ["Nb", 0.423, 0.6658, 0.6514], ["Nb", 0.1748, 0.7081, 0.3721], ["O", 0.8008, 0.0391, 0.444], ["O", 0.0275, 0.3996, 0.6864], ["H", 0.8972, 0.9841, 0.2389], ["H", 0.0851, 0.9754, 0.2623], ["H", 0.0599, 0.0807, 0.2798], ["H", 0.4868, 0.7678, 0.2696], ["H", 0.4979, 0.3366, 0.7957], ["H", 0.6663, 0.9274, 0.8646], ["H", 0.9613, 0.444, 0.9075], ["H", 0.1122, 0.4776, 0.9044]]}, "structure_after_r2scan": {"lattice_angstrom": [[12.271, 0.0, 0.0], [-6.135, 10.627, 0.0], [0.0, 0.0, 25.349]], "sites_fractional": [["Mo", 0.1881, 0.6491, 0.0671], ["Te", 0.853, 0.3107, 0.9958], ["Te", 0.8533, 0.3118, 0.138], ["Mo", 0.3567, 0.9789, 0.0662], ["Te", 0.0215, 0.6471, 0.9958], ["Te", 0.0207, 0.6462, 0.1383], ["Mo", 0.1875, 0.1489, 0.0668], ["Te", 0.8557, 0.8137, 0.9943], ["Te", 0.8539, 0.8123, 0.1374], ["Mo", 0.3592, 0.4787, 0.0668], ["Te", 0.0214, 0.1468, 0.995], ["Te", 0.0198, 0.1452, 0.1384], ["Mo", 0.5158, 0.807, 0.0651], ["Te", 0.1902, 0.4794, 0.9987], ["Te", 0.1891, 0.4794, 0.137], ["Mo", 0.5179, 0.3096, 0.0663], ["Te", 0.1878, 0.9802, 0.9966], ["Te", 0.1881, 0.9793, 0.1367], ["Mo", 0.6889, 0.6486, 0.0652], ["Te", 0.354, 0.3119, 0.9949], ["Te", 0.3549, 0.3121, 0.1387], ["Mo", 0.8568, 0.9793, 0.0661], ["Te", 0.5209, 0.6439, 0.9939], ["Te", 0.524, 0.6464, 0.137], ["Mo", 0.6853, 0.1481, 0.0661], ["Te", 0.3522, 0.8114, 0.9943], ["Te", 0.3551, 0.8128, 0.1381], ["Mo", 0.8568, 0.4791, 0.0665], ["Te", 0.5197, 0.1456, 0.9945], ["Te", 0.5198, 0.1457, 0.1381], ["Mo", 0.0189, 0.811, 0.0665], ["Te", 0.6881, 0.4782, 0.996], ["Te", 0.6876, 0.4796, 0.1361], ["Mo", 0.0183, 0.3094, 0.0669], ["Te", 0.6865, 0.9784, 0.9961], ["Te", 0.6837, 0.977, 0.1342], ["O", 0.2309, 0.6031, 0.5209], ["O", 0.9545, 0.4496, 0.2958], ["O", 0.6471, 0.8461, 0.5052], ["Nb", 0.4902, 0.9273, 0.3606], ["O", 0.2344, 0.1909, 0.5153], ["O", 0.4393, 0.4322, 0.7165], ["O", 0.1847, 0.3075, 0.7157], ["N", 0.0514, 0.1539, 0.4647], ["O", 0.9383, 0.2546, 0.4072], ["O", 0.2132, 0.4763, 0.8275], ["Nb", 0.1148, 0.9125, 0.6515], ["Nb", 0.6854, 0.3268, 0.7692], ["O", 0.6639, 0.9594, 0.7313], ["N", 0.0262, 0.6126, 0.5156], ["Nb", 0.8485, 0.6284, 0.6352], ["O", 0.0787, 0.1906, 0.3447], ["N", 0.5472, 0.8553, 0.4175], ["O", 0.5282, 0.6008, 0.4915], ["Nb", 0.2905, 0.622, 0.7933], ["O", 0.6427, 0.3548, 0.2761], ["O", 0.8226, 0.0074, 0.3479], ["Nb", 0.3012, 0.1251, 0.7504], ["O", 0.1938, 0.1617, 0.7923], ["O", 0.4664, 0.381, 0.6054], ["O", 0.4448, 0.6865, 0.2562], ["O", 0.4967, 0.6372, 0.3777], ["Nb", 0.9173, 0.7625, 0.3992], ["N", 0.3087, 0.8565, 0.5481], ["Nb", 0.6301, 0.9907, 0.4729], ["N", 0.3457, 0.4934, 0.6263], ["Nb", 0.1059, 0.5847, 0.688], ["N", 0.2944, 0.0612, 0.4819], ["O", 0.5389, 0.6919, 0.7071], ["Nb", 0.6237, 0.8593, 0.5837], ["O", 0.325, 0.3486, 0.4198], ["O", 0.6924, 0.897, 0.8371], ["Nb", 0.0556, 0.1671, 0.7584], ["Nb", 0.4347, 0.9775, 0.6019], ["O", 0.7899, 0.9382, 0.612], ["N", 0.8378, 0.3818, 0.8086], ["Nb", 0.323, 0.0637, 0.3408], ["O", 0.3331, 0.7646, 0.3366], ["O", 0.2846, 0.9565, 0.6354], ["O", 0.9398, 0.9918, 0.7756], ["O", 0.8117, 0.2083, 0.3209], ["N", 0.0242, 0.4688, 0.8863], ["Nb", 0.6305, 0.8187, 0.7726], ["Nb", 0.9184, 0.3825, 0.3576], ["Nb", 0.3754, 0.2492, 0.4591], ["O", 0.0811, 0.375, 0.4912], ["O", 0.0066, 0.7879, 0.7964], ["O", 0.2219, 0.723, 0.4443], ["Nb", 0.8666, 0.3475, 0.6408], ["O", 0.95, 0.1655, 0.5518], ["N", 0.3021, 0.4355, 0.3127], ["N", 0.7372, 0.7434, 0.762], ["N", 0.9321, 0.7835, 0.678], ["N", 0.491, 0.8484, 0.6327], ["O", 0.5826, 0.5473, 0.2866], ["N", 0.4965, 0.147, 0.5749], ["Nb", 0.749, 0.0361, 0.2867], ["O", 0.7281, 0.3949, 0.6027], ["Nb", 0.9506, 0.0978, 0.3996], ["O", 0.8173, 0.6433, 0.346], ["O", 0.0548, 0.755, 0.3605], ["Nb", 0.096, 0.5354, 0.4686], ["O", 0.0686, 0.7826, 0.5886], ["O", 0.627, 0.0922, 0.4017], ["O", 0.6207, 0.1472, 0.7763], ["O", 0.1147, 0.9797, 0.7215], ["Nb", 0.1153, 0.0209, 0.4674], ["N", 0.2291, 0.6453, 0.6309], ["O", 0.1504, 0.2536, 0.6067], ["O", 0.2944, 0.6071, 0.7187], ["N", 0.8274, 0.6197, 0.5585], ["N", 0.1476, 0.7592, 0.7085], ["Nb", 0.2973, 0.9129, 0.4731], ["N", 0.5825, 0.9152, 0.3057], ["Nb", 0.4564, 0.5837, 0.3082], ["O", 0.3162, 0.1852, 0.6799], ["O", 0.9873, 0.9509, 0.4035], ["O", 0.3426, 0.2239, 0.3125], ["Nb", 0.9599, 0.0806, 0.6187], ["O", 0.4683, 0.9897, 0.4713], ["Nb", 0.3061, 0.3424, 0.6639], ["N", 0.6835, 0.5643, 0.663], ["O", 0.2361, 0.1177, 0.3995], ["N", 0.4913, 0.0896, 0.3214], ["Nb", 0.9213, 0.838, 0.7502], ["Nb", 0.1818, 0.6921, 0.5667], ["Nb", 0.8429, 0.4614, 0.533], ["N", 0.6767, 0.3631, 0.5001], ["N", 0.9464, 0.5495, 0.654], ["O", 0.9712, 0.1178, 0.6904], ["O", 0.4758, 0.3667, 0.5107], ["Nb", 0.895, 0.2302, 0.4872], ["O", 0.6781, 0.128, 0.2449], ["Nb", 0.6119, 0.5689, 0.7239], ["O", 0.254, 0.747, 0.8184], ["O", 0.4945, 0.2169, 0.4253], ["Nb", 0.5964, 0.727, 0.4393], ["O", 0.4712, 0.2562, 0.7756], ["O", 0.9769, 0.9174, 0.5212], ["Nb", 0.2563, 0.2874, 0.3503], ["O", 0.515, 0.0581, 0.673], ["O", 0.7892, 0.1646, 0.6516], ["Nb", 0.4511, 0.5066, 0.5589], ["N", 0.7235, 0.1788, 0.4892], ["N", 0.0611, 0.0089, 0.6149], ["O", 0.58, 0.9795, 0.551], ["Nb", 0.66, 0.1114, 0.7074], ["N", 0.8997, 0.3556, 0.5657], ["O", 0.0261, 0.9921, 0.2661], ["O", 0.9882, 0.2451, 0.7976], ["O", 0.0876, 0.5458, 0.7664], ["N", 0.084, 0.5338, 0.3894], ["Nb", 0.6657, 0.2614, 0.4363], ["Nb", 0.974, 0.7628, 0.5216], ["Nb", 0.5676, 0.3159, 0.5677], ["Nb", 0.1773, 0.8204, 0.7765], ["O", 0.2944, 0.4297, 0.5268], ["Nb", 0.6711, 0.4856, 0.3301], ["N", 0.5379, 0.6799, 0.59], ["Nb", 0.9972, 0.4077, 0.8147], ["Nb", 0.141, 0.2712, 0.5303], ["O", 0.7524, 0.7692, 0.4151], ["N", 0.0942, 0.849, 0.46], ["O", 0.8689, 0.6595, 0.4563], ["O", 0.6633, 0.4775, 0.7691], ["O", 0.2181, 0.9592, 0.2954], ["N", 0.7324, 0.3102, 0.7022], ["Nb", 0.6543, 0.2176, 0.3], ["O", 0.5732, 0.4436, 0.3843], ["O", 0.8157, 0.9688, 0.2396], ["N", 0.3125, 0.9874, 0.7716], ["N", 0.7462, 0.3581, 0.37], ["O", 0.8984, 0.4039, 0.4627], ["O", 0.3114, 0.9261, 0.3903], ["O", 0.4682, 0.7055, 0.8031], ["Nb", 0.4123, 0.6691, 0.6523], ["Nb", 0.1807, 0.7137, 0.3718], ["O", 0.8114, 0.0483, 0.4559], ["O", 0.0184, 0.3937, 0.6751], ["H", 0.8925, 0.9628, 0.248], ["H", 0.0858, 0.9634, 0.272], ["H", 0.0576, 0.0694, 0.2864], ["H", 0.4777, 0.776, 0.2634], ["H", 0.4743, 0.3361, 0.7686], ["H", 0.698, 0.9237, 0.8734], ["H", 0.9591, 0.4745, 0.9084], ["H", 0.1037, 0.4909, 0.9072]]}, "definitions": "The barrier for holes is the channel's valence edge less the insulator's, and that for electrons is the insulator's conduction edge less the channel's. By our own rule, the glass's valence edge passes over one filled level for every 20 anions, which in oxides usually puts it 0.2 to 0.7 eV under the highest, and with nitrogen can put it further. Its conduction edge passes over up to as many empty levels that are spread over fewer than ten atoms.", "run_times": ["r²SCAN and HSE06 on the channel in our DFT code, 2 runs (3 to 12 atoms): 17 to 235 s each on 16 vCPUs (AMD EPYC, Intel Xeon).", "melt, quench and vibrations of the glass with PET-MAD, 6 runs (102 atoms): 967 to 1,585 s each on 4 vCPUs (AMD EPYC, Intel Xeon).", "r²SCAN relaxation of the glass in our DFT code, 6 runs (102 atoms): 136 to 446 s each on 16 vCPUs (AMD EPYC).", "levels of the glass in our DFT code, once with HSE06 and twice with dielectric-dependent PBE0, 6 runs (102 atoms): 248 to 392 s each on 16 vCPUs (AMD EPYC).", "melt and quench of the film with PET-MAD, 16 runs (151 atoms): 1,880 to 4,474 s each on 4 vCPUs (AMD EPYC).", "relaxation of the sheet on the film with PET-MAD and D3, 16 runs (187 atoms): 391 to 806 s each on 4 vCPUs (AMD EPYC).", "r²SCAN+rVV10 relaxation of the stack in our DFT code, 16 runs (187 atoms): 112 to 681 s each on 16 vCPUs (AMD EPYC, Intel Xeon)."]}